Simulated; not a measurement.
{"formula": "Ag2ZnFeF7", "space_group": "Imma", "property": "phonon spectrum", "method": {"name": "harmonic phonons by finite displacements in r²SCAN+U", "program": "The DFT code for the forces and phonopy 4.13 for the interpolation, with our own scripts for the force constants and sums", "known_error": "In our tests of r²SCAN on magnetic insulators, mostly with a U, the highest optical frequency at Γ, without any longitudinal shift, was typically 1% from the measured one and at worst 35% (17 crystals), and the entropy, which lacks the spins' part, up to 22% too low (4)."}, "notes": ["The force constants are from frozen waves at 5 distinct wavevectors, on a superlattice that is at least 14 Å across.", "The LO–TO splitting is from Born charges and ε∞ found by perturbation theory with PBEsol+U, on the crystal as relaxed in PBEsol+U, with a U of 3.5 eV on Fe, so the longitudinal modes and the highest frequency are less sure than the rest.", "The sums over the modes are given whether or not the crystal survives to each temperature, and leave out anharmonicity, thermal expansion and the spins' part.", "An instability between the calculated wavevectors could be missed, as could a weak one to a uniform strain.", "The Debye temperature is that of a Debye spectrum with the same mean frequency, and can lie far from the usual one, which rests on the sound waves.", "The dispersion's lines are in the reciprocal axes of the conventional cell, and run from Γ up to the wave that doubles the primitive cell. A point with * is interpolated, which is least sure for the lowest branches, and can make a real mode imaginary. At ζ = 0 the longitudinal modes have their shift for that direction.", "Wavevectors q are in the reciprocal axes of the conventional cell. After ≡ comes the shortest equivalent one.", "The remaining notes are on the crystal's structure and ground state.", "In our tests on five chlorides and bromides, the gap in r²SCAN with a U was up to 1.5 eV too narrow. We have tested no fluoride, whose gap may be several eV too narrow.", "r²SCAN+U can choose the wrong magnetic order, or give one to a crystal that really has none."], "structure": {"cell": {"a": 7.467, "b": 10.398, "c": 7.572}, "sites": [["Ag", "4a", 0, 0, 0], ["Ag", "4c", 0.25, 0.25, 0.25], ["Zn", "4b", 0, 0, 0.5], ["Fe", "4d", 0.25, 0.25, 0.75], ["F", "4e", 0, 0.25, 0.8297], ["F", "8h", 0, 0.0965, 0.2723], ["F", "16j", 0.2012, 0.1205, 0.5759]], "relaxed_in": "r²SCAN+U (U = 2.5 eV on Fe)", "starting_structure": "a guess, made by putting other elements into another crystal's structure, and relaxing or resizing it with learned potentials"}, "values": {"has_imaginary_modes": false, "highest_frequency_cm-1": 589, "optical_frequencies_at_gamma_cm-1": [31, 40, 46, 51, 54, 56, 57, 59, 60, 69, 75, 83, 94, 96, 112, 112, 130, 132, 139, 152, 153, 154, 154, 158, 165, 175, 179, 184, 189, 191, 192, 193, 197, 197, 205, 217, 235, 251, 253, 265, 274, 281, 288, 290, 301, 301, 305, 306, 307, 361, 375, 375, 382, 387, 406, 478, 487, 492, 500, 512, 519, 557, 572], "frequencies_at_zone_boundary_cm-1": {"q = (0, 0, 1) ≡ (0, 1, 0)": [22, 34, 43, 51, 56, 58, 60, 60, 62, 64, 67, 83, 85, 90, 96, 102, 105, 107, 113, 118, 125, 132, 145, 147, 156, 156, 165, 168, 172, 184, 188, 195, 202, 209, 214, 218, 223, 224, 239, 241, 242, 247, 255, 255, 271, 275, 276, 277, 286, 295, 316, 324, 356, 368, 385, 392, 421, 436, 446, 462, 466, 488, 537, 568, 579, 586], "q = (1/2, 0, 1/2)": [25, 38, 42, 44, 52, 52, 53, 54, 64, 66, 75, 82, 84, 88, 90, 93, 111, 112, 113, 125, 133, 133, 141, 148, 150, 152, 156, 168, 171, 180, 188, 198, 205, 207, 213, 218, 221, 227, 230, 245, 252, 253, 258, 267, 267, 267, 281, 283, 290, 315, 320, 328, 334, 355, 369, 400, 421, 429, 445, 445, 506, 516, 538, 540, 579, 582], "q = (1/2, 1/2, 0)": [38, 38, 46, 46, 52, 52, 57, 57, 70, 70, 74, 74, 82, 82, 90, 90, 105, 105, 113, 113, 139, 139, 144, 144, 148, 148, 167, 167, 179, 179, 186, 186, 204, 204, 222, 222, 227, 227, 238, 238, 245, 245, 267, 267, 273, 273, 291, 291, 292, 292, 322, 322, 351, 351, 377, 377, 425, 425, 445, 445, 509, 509, 542, 542, 580, 580], "q = (0, 1/2, 1/2)": [39, 40, 42, 43, 44, 49, 52, 55, 62, 62, 66, 82, 84, 89, 95, 98, 107, 111, 114, 118, 127, 131, 142, 145, 152, 155, 165, 166, 170, 187, 187, 191, 192, 194, 200, 205, 222, 230, 240, 244, 244, 252, 260, 261, 262, 273, 287, 289, 292, 310, 314, 340, 340, 365, 382, 398, 407, 439, 464, 471, 483, 490, 517, 550, 579, 588]}, "dispersion_cm-1": {"(ζ, 0, 0)": {"ζ = 0": [0, 0, 0, 31, 40, 46, 51, 54, 56, 57, 60, 60, 69, 75, 83, 96, 96, 112, 112, 130, 132, 139, 152, 153, 153, 154, 159, 165, 175, 179, 184, 189, 191, 193, 197, 197, 205, 213, 235, 245, 251, 253, 265, 274, 281, 288, 290, 301, 301, 305, 306, 348, 361, 375, 375, 382, 387, 406, 487, 492, 500, 512, 517, 535, 557, 572], "ζ = 1/2*": [26, 35, 42, 47, 54, 55, 56, 57, 65, 67, 71, 79, 86, 89, 90, 95, 97, 98, 113, 124, 129, 133, 134, 150, 153, 156, 161, 172, 177, 179, 189, 195, 200, 204, 211, 216, 218, 229, 245, 247, 247, 257, 258, 266, 274, 277, 278, 281, 294, 301, 316, 337, 342, 360, 370, 381, 404, 437, 467, 476, 479, 481, 549, 550, 573, 586], "ζ = 1": [22, 34, 43, 51, 56, 58, 60, 60, 62, 64, 67, 83, 85, 90, 96, 102, 105, 107, 113, 118, 125, 132, 145, 147, 156, 156, 165, 168, 172, 184, 188, 195, 202, 209, 214, 218, 223, 224, 239, 241, 242, 247, 255, 255, 271, 275, 276, 277, 286, 295, 316, 324, 356, 368, 385, 392, 421, 436, 446, 462, 466, 488, 537, 568, 579, 586]}, "(0, ζ, 0)": {"ζ = 0": [0, 0, 0, 31, 40, 46, 51, 54, 56, 57, 59, 60, 69, 79, 83, 94, 96, 112, 112, 130, 132, 141, 152, 153, 153, 158, 165, 172, 179, 182, 184, 189, 191, 192, 193, 197, 197, 205, 217, 242, 251, 265, 274, 281, 288, 290, 290, 301, 302, 305, 306, 307, 361, 375, 375, 382, 387, 406, 478, 492, 500, 512, 519, 553, 557, 572], "ζ = 1/2*": [29, 32, 41, 47, 50, 52, 57, 57, 58, 59, 65, 66, 76, 81, 92, 101, 107, 110, 115, 119, 133, 139, 139, 144, 151, 161, 162, 165, 173, 180, 181, 192, 199, 204, 204, 205, 210, 223, 227, 234, 250, 260, 264, 271, 271, 289, 292, 292, 295, 297, 308, 310, 359, 374, 381, 386, 410, 416, 443, 476, 494, 505, 542, 547, 572, 579], "ζ = 1": [22, 34, 43, 51, 56, 58, 60, 60, 62, 64, 67, 83, 85, 90, 96, 102, 105, 107, 113, 118, 125, 132, 145, 147, 156, 156, 165, 168, 172, 184, 188, 195, 202, 209, 214, 218, 223, 224, 239, 241, 242, 247, 255, 255, 271, 275, 276, 277, 286, 295, 316, 324, 356, 368, 385, 392, 421, 436, 446, 462, 466, 488, 537, 568, 579, 586]}, "(0, 0, ζ)": {"ζ = 0": [0, 0, 0, 31, 40, 48, 51, 54, 56, 59, 60, 61, 71, 75, 83, 94, 100, 112, 112, 130, 139, 148, 152, 153, 154, 155, 158, 165, 175, 179, 184, 191, 192, 193, 197, 197, 202, 205, 217, 235, 253, 253, 265, 274, 282, 288, 290, 301, 301, 305, 307, 307, 361, 375, 380, 387, 406, 409, 478, 487, 500, 512, 519, 552, 557, 572], "ζ = 1/2*": [37, 38, 43, 46, 46, 47, 55, 57, 58, 60, 64, 72, 95, 95, 96, 103, 103, 105, 108, 115, 129, 139, 142, 145, 148, 153, 164, 177, 178, 179, 181, 190, 192, 193, 214, 214, 216, 218, 229, 231, 247, 251, 253, 264, 280, 281, 284, 292, 292, 298, 312, 333, 357, 369, 369, 411, 411, 417, 440, 476, 495, 503, 534, 550, 572, 580], "ζ = 1": [22, 34, 43, 51, 56, 58, 60, 60, 62, 64, 67, 83, 85, 90, 96, 102, 105, 107, 113, 118, 125, 132, 145, 147, 156, 156, 165, 168, 172, 184, 188, 195, 202, 209, 214, 218, 223, 224, 239, 241, 242, 247, 255, 255, 271, 275, 276, 277, 286, 295, 316, 324, 356, 368, 385, 392, 421, 436, 446, 462, 466, 488, 537, 568, 579, 586]}}, "density_of_states": {"bin_width_cm-1": 40, "percent_of_modes": [3, 15, 11, 10, 10, 10, 10, 8, 4, 4, 3, 3, 3, 2, 3]}, "mean_frequency_cm-1": 227, "mean_frequency_by_element_cm-1": {"Ag": 76, "Zn": 189, "Fe": 282, "F": 267}, "debye_temperature_of_the_mean_frequency_K": 435, "widest_gap_cm-1": 0, "zero_point_energy_meV_per_atom": 42.2, "vibrational_free_energy_meV_per_atom": {"50 K": 41, "100 K": 37, "200 K": 20, "298 K": -7, "600 K": -131, "1000 K": -353}, "vibrational_entropy_J_per_K_mol_atoms": {"50 K": 4.2, "100 K": 10.9, "200 K": 22.3, "298 K": 30.6, "600 K": 46.8, "1000 K": 59.3}, "isochoric_heat_capacity_J_per_K_mol_atoms": {"50 K": 6.7, "100 K": 13.0, "200 K": 19.5, "298 K": 22.0, "600 K": 24.1, "1000 K": 24.6}, "isochoric_specific_heat_at_298_K_J_per_g_K": 0.515, "mean_on_site_force_constant_N_per_m": {"Ag": 52, "Zn": 172, "Fe": 336, "F": 103}, "rms_displacement_along_one_axis_at_298_K_Å": {"Ag": 0.147, "Zn": 0.101, "Fe": 0.086, "F": 0.144}, "rms_displacement_along_one_axis_at_0_K_Å": {"Ag": 0.051, "Zn": 0.044, "Fe": 0.04, "F": 0.07}, "rms_displacement_by_axis_at_298_K_Å": {"Ag": {"a": 0.131, "b": 0.149, "c": 0.161}, "Zn": {"a": 0.095, "b": 0.101, "c": 0.106}, "Fe": {"a": 0.077, "b": 0.084, "c": 0.095}, "F": {"a": 0.132, "b": 0.149, "c": 0.15}}}, "ground_state": {"method": "r²SCAN+U", "program": "dft", "energy_above_hull_meV_per_atom": 9, "magnetic_order": "antiferromagnetic"}, "notes_on_the_results": {"notes": ["The optical frequencies at Γ are without the shift of the longitudinal modes, which takes none above the highest.", "The zone's boundary is listed only where a wave doubles the cell. The softest mode there has 59% of its kinetic energy on F, 23% on Ag and 17% on Zn. F moves furthest.", "The spectrum has no gap wider than 6 cm⁻¹.", "The forces are those of its calculated antiferromagnetic order at 0 K."]}, "run_times": {"this_property": ["r²SCAN+U single point, 93 runs (spin-polarised): from 24 s (22 atoms, 128 k-points) to 2.3 min (44 atoms, 64 k-points) on 16 vCPUs (AMD EPYC), summing to 2.2 h.", "PBEsol+U single point (22 atoms, 3×3×3 k-mesh, spin-polarised): 14 s on 4 vCPUs (AMD EPYC).", "PBEsol+U single point (22 atoms, 5×5×5 k-mesh, spin-polarised): 13 s on 16 vCPUs (AMD EPYC).", "PBEsol+U relaxation (22 atoms, 3×3×3 k-mesh, spin-polarised, 5 steps): 16 s on 16 vCPUs (AMD EPYC).", "PBEsol+U single point with band energies, 2 runs (22 atoms, 5×5×5 k-mesh, spin-polarised): 20 s (bands at 43 k-points) and 22 s (bands at 80 k-points) on 16 vCPUs (AMD EPYC).", "PBEsol+U DFPT permittivity and Born charges with their ground state (22 atoms, 72 k-points, further k-points of its own for the field's response, spin-polarised): 1.7 min on 16 vCPUs (AMD EPYC).", "phonopy, phonon spectrum and thermal properties from given force constants (22 atoms): 10 s on 4 vCPUs (AMD EPYC).", "phonopy, phonon density of states from given force constants (22 atoms): 5 s on 4 vCPUs (AMD EPYC).", "phonopy, phonon dispersion from given force constants (22 atoms): 2 s on 4 vCPUs (AMD EPYC).", "Together these used 35 vCPU-hours."]}}